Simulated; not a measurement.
{"formula": "Ba2PtNpO6", "space_group": "C2/m", "property": "orbital make-up of the electronic states", "method": {"name": "r²SCAN+U (U = 1 eV on Np), with Löwdin's projections of the states", "program": "dft", "known_error": "We haven't tested it with a U on an f shell, and without a U another choice of orbitals often changes a share by 10 to 60% of itself, and typically moves a centre by 0.1 eV, or by 0.3 for an early metal's d and 0.7 for a metal's p."}, "notes": ["The DFT code projects the states on free atoms' orbitals, made orthogonal by Löwdin's method, and our own script averages over energy, so counts and shares are approximate.", "A shell's centre is the mean energy of the middle 80% of its filled states, over all its element's atoms, and its marks are the means around their 10% and 90% points. Its count includes its share of the bonds, so a formally empty shell has one too.", "What a shell has below the lowest energy that is counted, as in the 2s bands of N, O and F, is left out, so its count can be short.", "Energies are from the valence-band top, and states are counted down to −12 eV, or −17 for Ba 5p. A shell may have gaps between its marks, so its centre is a mean and needn't be a level. Weight in a distant band can pull a mark far out, and the centre too.", "The U lowers the filled states of the shell that it acts on and raises the empty ones, so these figures depend on its size.", "In reality the 5f states of Np are much changed by spin–orbit coupling and by correlation, which are left out, so their figures are only a rough guide.", "The shares of the highest filled and the lowest empty state are means over any states that are degenerate with them. Those within 0.3 eV can differ, since a flatter band nearby can outweigh that state.", "The rest of the states lies in shells that aren't named, such as most elements' outer s, or in no orbital, as between the atoms. Most metals' empty p shells aren't projected on, so their neighbours' counts and shares take in part of that weight.", "The empty d shell of Ba is projected on for the shares, and not for the counts.", "The d shells of Ba and Np are wide enough to take in part of the neighbours' states, so their weight in the filled states can be too high.", "These states are calculated without spin–orbit coupling, which would split Ba 5p and Pt 5d.", "The remaining notes are on the crystal's structure and ground state.", "The ground state's moments on neptunium are the spins alone, without the orbital moments that spin–orbit coupling brings. The real moments on neptunium, and their order, may be quite different, or they may vanish.", "r²SCAN+U can choose the wrong magnetic order, or give one to a crystal that really has none."], "caution": "The crystal's structure or ground state is in some doubt; see the notes after the results.", "structure": {"cell": {"a": 11.35, "b": 5.741, "c": 5.446, "beta": 113.21}, "sites": [["Ba", "4i", 0.2341, 0, 0.7164], ["Pt", "2a", 0, 0, 0], ["Np", "2d", 0, 0.5, 0.5], ["O", "4i", 0.3204, 0, 0.2446], ["O", "8j", 0.0595, 0.2406, 0.2923]], "relaxed_in": "r²SCAN+U (U = 1 eV on Np)", "starting_structure": "a calculated one from the Alexandria database"}, "values": {"filled_shells": {"Ba 5p": {"electrons_per_atom": 5.9, "centre_eV": -12.17, "lower_mark_eV": -12.5, "upper_mark_eV": -11.1}, "Pt 5d": {"electrons_per_atom": 8.2, "centre_eV": -2.33, "lower_mark_eV": -5.6, "upper_mark_eV": -0.4}, "Np 6d": {"electrons_per_atom": 1.7, "centre_eV": -4.53, "lower_mark_eV": -6.0, "upper_mark_eV": -2.6}, "Np 5f": {"electrons_per_atom": 3.6, "centre_eV": -2.6, "lower_mark_eV": -4.3, "upper_mark_eV": -1.0}, "O 2p": {"electrons_per_atom": 4.8, "centre_eV": -3.6, "lower_mark_eV": -5.5, "upper_mark_eV": -1.6}}, "shares_within_0.3_eV_of_the_valence_band_top_percent": {"Pt 5d": 51, "O 2p": 40, "Np 5f": 4, "Ba 5d": 2, "Np 6d": 1, "the rest": 2}, "shares_within_0.3_eV_of_the_conduction_band_bottom_percent": {"Np 5f": 80, "Pt 5d": 9, "O 2p": 6, "Ba 5d": 1, "the rest": 4}, "shares_of_the_highest_filled_state_percent": {"Pt 5d": 51, "O 2p": 44, "Ba 5d": 2, "Np 6d": 1, "the rest": 1}, "shares_of_the_lowest_empty_state_percent": {"Np 5f": 80, "Pt 5d": 12, "O 2p": 4, "Ba 5d": 1, "the rest": 4}}, "ground_state": {"method": "r²SCAN+U", "program": "dft", "energy_above_hull_meV_per_atom": 38, "magnetic_order": "antiferromagnetic", "kind_of_order_is_decided_in_this_method": false}, "notes_on_the_results": {"notes": ["The highest energy at which Ba 5p holds most of the states is −11.81 eV, and the next band begins 5.10 eV above that.", "The remaining notes are on the crystal's structure and ground state.", "The magnetic order is undecided, since the lowest states are too close to rank with confidence.", "The gap depends on the order: in r²SCAN+U and on the same k-points, another state, with a net moment of 1.0 μB per formula unit, has a gap that is 0.14 eV narrower.", "The electrons with a U may settle in several states, and this is the lowest that a search found in this cell."]}, "run_times": {"this_property": ["r²SCAN+U single point with density of states, 2 runs (20 atoms, 4×4×4 k-mesh, 567-point k-mesh for the density of states, spin-polarised): 4.6 to 8.6 min each on 16 vCPUs (Intel Xeon).", "Of these, the runs added for the analysis of the shells (methods run: r²SCAN+U) used 73 vCPU-minutes.", "Of these, the runs added for the analysis of the band edges (methods run: r²SCAN+U) used 2.3 vCPU-hours.", "A calculation may also rest on runs that weren't added for it."]}}